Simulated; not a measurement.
{"material": "Al(111) on VB(111) (CrB structure)", "family": "metal films on borides", "design": {"metal": "Al(111)", "substrate": "VB(111)"}, "interface": "Al(111) on VB(111) (CrB structure)", "metal_structure": "fcc", "model": "A clean film on a clean face, at 0 K. It is strained to a common cell with at least six of its atoms to a layer, and never to a smaller one or a multiple of that, even where the two lattices match, so it usually meets the face at many different sites. The work of adhesion is the work to part them, or twice the metal's surface energy if that is less. The contact angle follows from it by the Young–Dupré equation.", "method": "r²SCAN+rVV10 with PAW at 450 eV, in the DFT code. The learned potential PET-MAD searched for the face's reconstruction and the film's placing, and DFT relaxed the lowest that it found, with the ceramic's lower half held and the film's outer layers rigid. There is no dipole correction. Each material's crystal and surface energy, and an insulator's band edges, were calculated once beforehand, and aren't among this design's timed runs.", "check_against_measurements": {"summary": "The work of adhesion was compared with published wetting, mostly read at second hand (Samsonov 1973, Passerone 2006 and 2007, and others). Nearly all is of liquid drops, whose works were divided by 0.78, the median ratio of the liquids' measured tensions to the calculated surface energies. On 18 pairs, changes were 1.21 J/m² off, against 1.36 for predicting none. All 18 were calculated to wet fully, though 13 were measured at over 90°, perhaps on oxidised faces. Each value is then twice the metal's surface energy, whatever the substrate. With one disputed pair, Cu on TiB₂, the method is no better than predicting no change. The height is unchecked. Those pairs are all on TiB₂, ZrB₂ and HfB₂, so the other borides are unchecked, as are films of Sb, Bi and compounds.", "properties": {"work of adhesion": {"bar": "missed, with an error in a change of 1.21 J/m² where at most 0.45 was allowed, and 55% of signs right where 80% were needed", "least_change_taken_as_resolved": "1.3 J/m²"}}}, "work_of_adhesion_J_per_m2": 2.06, "work_to_part_J_per_m2": 3.59, "work_to_part_before_sides_relax_J_per_m2": 3.94, "work_to_part_by_PET_MAD_J_per_m2": 3.14, "given_back_as_sides_relax_J_per_m2": {"film": 0.21, "ceramic": 0.14}, "contact_angle_degrees": 0, "metal_surface_energy_J_per_m2": 1.03, "ceramic_surface_energy_mean_of_both_faces_J_per_m2": 3.82, "first_layer_above_highest_ceramic_atom_angstrom": 1.71, "first_layer_to_nearest_ceramic_atom": {"Al–B": {"least_angstrom": 2.1, "mean_angstrom": 2.29, "film_atoms": 10, "film_atoms_near_the_least": 9, "near_means_within_angstrom": 0.35}, "Al–V": {"least_angstrom": 2.54, "mean_angstrom": 2.61, "film_atoms": 10, "film_atoms_near_the_least": 10, "near_means_within_angstrom": 0.35}}, "in_the_top_angstrom_of_a_cell_of_the_bare_face": "2 B and 2 V", "area_angstrom2": 69.9, "film_principal_strains": [0.0635, -0.046], "angle_as_laid_between_film_shortest_in_plane_bond_and_face_shortest_repeat_degrees": 25.2, "k_mesh": [5, 2, 1], "crystals": ["VB is indexed in Cmcm, with a = 3.025 Å, b = 7.993 Å, c = 2.954 Å, as DFT relaxed it. It started from the Crystallography Open Database's entry 2107291, which PET-MAD relaxed first."], "structure_relaxed_by_PET_MAD": {"cell_angstrom": [[-3.203, 4.091, 0.0], [-10.688, -8.181, 0.0], [0.0, 0.0, 28.585]], "elements": ["B", "B", "B", "B", "V", "V", "V", "V", "V", "V", "V", "V", "B", "B", "B", "B", "B", "B", "B", "B", "V", "V", "V", "V", "V", "V", "V", "V", "B", "B", "B", "B", "B", "B", "B", "B", "V", "V", "V", "V", "V", "V", "V", "V", "B", "B", "B", "B", "B", "B", "B", "B", "V", "V", "V", "V", "V", "V", "V", "V", "B", "B", "B", "B", "B", "B", "B", "B", "V", "V", "V", "V", "V", "V", "V", "V", "B", "B", "B", "B", "Al", "Al", "Al", "Al", "Al", "Al", "Al", "Al", "Al", "Al", "Al", "Al", "Al", "Al", "Al", "Al", "Al", "Al", "Al", "Al", "Al", "Al", "Al", "Al", "Al", "Al", "Al", "Al", "Al", "Al", "Al", "Al", "Al", "Al", "Al", "Al", "Al", "Al", "Al", "Al"], "positions_angstrom": [[-8.516, -0.472, 5.5], [-9.587, -4.562, 5.5], [-3.172, 3.619, 5.5], [-4.243, -0.472, 5.5], [-5.368, -2.404, 5.672], [-9.641, -2.404, 5.672], [-10.712, -6.495, 5.672], [-4.297, 1.686, 5.672], [-7.436, -4.029, 6.098], [-11.709, -4.029, 6.098], [-2.092, 0.062, 6.098], [-6.365, 0.062, 6.098], [-7.548, -1.814, 6.079], [-8.618, -5.905, 6.079], [-2.204, 2.276, 6.079], [-3.275, -1.814, 6.079], [-8.468, -2.63, 7.49], [-9.539, -6.721, 7.49], [-3.124, 1.46, 7.49], [-4.195, -2.63, 7.49], [-8.579, -0.424, 7.68], [-9.65, -4.514, 7.68], [-3.235, 3.667, 7.68], [-4.306, -0.424, 7.68], [-6.374, -2.068, 8.067], [-10.647, -2.068, 8.067], [-11.718, -6.159, 8.067], [-5.303, 2.022, 8.067], [-7.543, -3.944, 8.267], [-11.816, -3.944, 8.267], [-2.199, 0.146, 8.267], [-6.472, 0.146, 8.267], [-7.41, -0.676, 9.541], [-8.481, -4.767, 9.541], [-12.754, -4.767, 9.541], [-3.137, -0.676, 9.541], [-8.58, -2.555, 9.714], [-9.651, -6.646, 9.714], [-3.236, 1.535, 9.714], [-4.307, -2.555, 9.714], [-5.304, -0.106, 10.12], [-6.375, -4.202, 10.134], [-10.644, -4.198, 10.147], [-1.026, -0.104, 10.131], [-6.477, -1.992, 10.29], [-10.744, -1.995, 10.316], [-11.81, -6.081, 10.31], [-5.401, 2.102, 10.287], [-7.414, -2.81, 11.592], [-11.68, -2.813, 11.629], [-2.062, 1.282, 11.606], [-6.342, 1.288, 11.578], [-7.503, -0.598, 11.756], [-8.568, -4.701, 11.793], [-12.84, -4.699, 11.791], [-3.229, -0.598, 11.756], [-5.307, -2.236, 12.144], [-9.568, -2.244, 12.217], [-10.638, -6.345, 12.21], [-4.232, 1.842, 12.146], [-5.408, -0.023, 12.321], [-6.468, -4.126, 12.349], [-10.735, -4.13, 12.378], [-1.126, -0.036, 12.342], [-6.315, -0.834, 13.631], [-7.366, -4.942, 13.681], [-11.65, -4.983, 13.661], [-2.052, -0.885, 13.617], [-7.484, -2.733, 13.8], [-11.738, -2.772, 13.926], [-2.143, 1.315, 13.881], [-6.461, 1.363, 13.807], [-8.463, -0.239, 14.191], [-9.552, -4.388, 14.228], [-3.179, 3.731, 14.164], [-4.215, -0.286, 14.13], [-5.387, -2.132, 14.273], [-9.579, -2.134, 14.456], [-10.687, -6.298, 14.459], [-4.333, 1.889, 14.294], [-3.439, 1.499, 16.215], [-0.81, 0.701, 16.336], [-6.034, -0.238, 15.859], [-2.512, -1.168, 15.847], [-8.11, -1.723, 16.27], [-4.91, -2.707, 16.248], [-10.271, -3.11, 16.377], [-7.308, -4.432, 15.872], [-12.007, -4.896, 15.852], [-9.456, -5.905, 16.346], [-1.391, -0.992, 18.397], [-1.996, 1.922, 18.496], [-3.466, -2.648, 18.471], [-4.088, 0.181, 18.506], [-5.702, -4.201, 18.513], [-6.233, -1.405, 18.343], [-7.838, -5.787, 18.53], [-8.406, -3.038, 18.507], [-9.951, -7.489, 18.513], [-10.583, -4.643, 18.555], [-2.462, 0.348, 20.782], [0.208, -0.88, 20.782], [-4.599, -1.289, 20.782], [-1.929, -2.516, 20.782], [-6.737, -2.925, 20.782], [-4.067, -4.152, 20.782], [-8.875, -4.561, 20.782], [-6.204, -5.788, 20.782], [-11.012, -6.197, 20.782], [-8.342, -7.424, 20.782], [-3.529, 1.711, 23.085], [-0.859, 0.484, 23.085], [-5.667, 0.075, 23.085], [-2.997, -1.152, 23.085], [-7.805, -1.561, 23.085], [-5.134, -2.788, 23.085], [-9.942, -3.198, 23.085], [-7.272, -4.425, 23.085], [-12.08, -4.834, 23.085], [-9.41, -6.061, 23.085]]}, "structure_relaxed_by_DFT": {"cell_angstrom": [[-3.203, 4.091, 0.0], [-10.688, -8.181, 0.0], [0.0, 0.0, 28.585]], "elements": ["B", "B", "B", "B", "V", "V", "V", "V", "V", "V", "V", "V", "B", "B", "B", "B", "B", "B", "B", "B", "V", "V", "V", "V", "V", "V", "V", "V", "B", "B", "B", "B", "B", "B", "B", "B", "V", "V", "V", "V", "V", "V", "V", "V", "B", "B", "B", "B", "B", "B", "B", "B", "V", "V", "V", "V", "V", "V", "V", "V", "B", "B", "B", "B", "B", "B", "B", "B", "V", "V", "V", "V", "V", "V", "V", "V", "B", "B", "B", "B", "Al", "Al", "Al", "Al", "Al", "Al", "Al", "Al", "Al", "Al", "Al", "Al", "Al", "Al", "Al", "Al", "Al", "Al", "Al", "Al", "Al", "Al", "Al", "Al", "Al", "Al", "Al", "Al", "Al", "Al", "Al", "Al", "Al", "Al", "Al", "Al", "Al", "Al", "Al", "Al"], "positions_angstrom": [[-8.516, -0.472, 5.5], [-9.587, -4.562, 5.5], [-3.172, 3.619, 5.5], [-4.243, -0.472, 5.5], [-5.368, -2.404, 5.672], [-9.641, -2.404, 5.672], [-10.712, -6.495, 5.672], [-4.297, 1.686, 5.672], [-7.436, -4.029, 6.098], [-11.709, -4.029, 6.098], [-2.092, 0.062, 6.098], [-6.365, 0.062, 6.098], [-7.548, -1.814, 6.079], [-8.618, -5.905, 6.079], [-2.204, 2.276, 6.079], [-3.275, -1.814, 6.079], [-8.468, -2.63, 7.49], [-9.539, -6.721, 7.49], [-3.124, 1.46, 7.49], [-4.195, -2.63, 7.49], [-8.579, -0.424, 7.68], [-9.65, -4.514, 7.68], [-3.235, 3.667, 7.68], [-4.306, -0.424, 7.68], [-6.374, -2.068, 8.067], [-10.647, -2.068, 8.067], [-11.718, -6.159, 8.067], [-5.303, 2.022, 8.067], [-7.543, -3.944, 8.267], [-11.816, -3.944, 8.267], [-2.199, 0.146, 8.267], [-6.472, 0.146, 8.267], [-7.41, -0.676, 9.541], [-8.481, -4.767, 9.541], [-12.754, -4.767, 9.541], [-3.137, -0.676, 9.541], [-8.58, -2.555, 9.714], [-9.651, -6.646, 9.714], [-3.236, 1.535, 9.714], [-4.307, -2.555, 9.714], [-5.301, -0.1, 10.106], [-6.371, -4.197, 10.119], [-10.642, -4.194, 10.134], [-1.025, -0.099, 10.118], [-6.478, -1.987, 10.284], [-10.745, -1.988, 10.31], [-11.811, -6.075, 10.305], [-5.402, 2.107, 10.285], [-7.406, -2.808, 11.586], [-11.677, -2.812, 11.616], [-2.062, 1.282, 11.598], [-6.338, 1.287, 11.571], [-7.499, -0.599, 11.758], [-8.566, -4.698, 11.788], [-12.842, -4.698, 11.782], [-3.231, -0.596, 11.757], [-5.298, -2.222, 12.114], [-9.564, -2.234, 12.184], [-10.636, -6.334, 12.18], [-4.232, 1.854, 12.129], [-5.406, -0.018, 12.308], [-6.461, -4.12, 12.322], [-10.734, -4.124, 12.355], [-1.128, -0.029, 12.324], [-6.31, -0.823, 13.679], [-7.354, -4.934, 13.681], [-11.646, -4.973, 13.667], [-2.05, -0.872, 13.643], [-7.458, -2.732, 13.779], [-11.726, -2.766, 13.87], [-2.142, 1.316, 13.845], [-6.452, 1.363, 13.77], [-8.455, -0.238, 14.129], [-9.533, -4.387, 14.165], [-3.153, 3.75, 14.112], [-4.209, -0.284, 14.097], [-5.345, -2.143, 14.218], [-9.552, -2.144, 14.403], [-10.678, -6.299, 14.4], [-4.307, 1.895, 14.264], [-3.418, 1.55, 16.176], [-0.816, 0.675, 16.278], [-5.892, -0.023, 16.002], [-2.582, -1.208, 15.881], [-7.98, -1.69, 16.214], [-5.029, -2.715, 16.218], [-10.168, -3.113, 16.33], [-7.318, -4.428, 15.895], [-12.014, -4.846, 15.865], [-9.432, -5.961, 16.272], [-1.407, -0.99, 18.424], [-1.969, 1.895, 18.492], [-3.471, -2.652, 18.427], [-4.079, 0.168, 18.461], [-5.693, -4.251, 18.504], [-6.23, -1.404, 18.423], [-7.848, -5.829, 18.515], [-8.368, -3.055, 18.468], [-9.944, -7.544, 18.488], [-10.549, -4.663, 18.53], [-2.462, 0.321, 20.773], [0.208, -0.906, 20.773], [-4.6, -1.315, 20.773], [-1.93, -2.542, 20.773], [-6.737, -2.951, 20.773], [-4.067, -4.178, 20.773], [-8.875, -4.588, 20.773], [-6.205, -5.815, 20.773], [-11.013, -6.224, 20.773], [-8.342, -7.451, 20.773], [-3.53, 1.685, 23.076], [-0.86, 0.458, 23.076], [-5.667, 0.048, 23.076], [-2.997, -1.179, 23.076], [-7.805, -1.588, 23.076], [-5.135, -2.815, 23.076], [-9.942, -3.224, 23.076], [-7.272, -4.451, 23.076], [-12.08, -4.86, 23.076], [-9.41, -6.087, 23.076]]}, "work_of_adhesion_is_capped": "The calculated work to part is larger than the metal's own work of cohesion, so the work of adhesion is the latter. The work to part is the interface's, and a margin of under about 0.1 J/m² doesn't settle which would break first.", "run_times": ["search of a film's placings with PET-MAD (120 atoms): 118 s on 16 vCPUs (AMD EPYC).", "r²SCAN+rVV10 relaxation of a slab, 5 runs (40 to 120 atoms): 36 to 301 s each on 16 vCPUs (AMD EPYC, Intel Xeon)."]}